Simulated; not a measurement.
{"formula": "Rb3TlO3", "space_group": "C2/m", "property": "spin–orbit splittings at the band edges", "method": {"name": "r²SCAN with spin–orbit coupling", "program": "dft", "known_error": "In our tests on 11 semiconductors with no atom heavier than tellurium, r²SCAN's split-off energies were typically 5% under the measured ones (in Carrier and Wei, arXiv:cond-mat/0403409), while its gaps are usually too narrow, and its spin splittings have had only one test against measurement (Sakano et al., arXiv:1205.3005)."}, "notes": ["The bands, and so the gap, were made self-consistent with spin–orbit coupling, with no atom moved.", "The crystal has an inversion, which with time reversal keeps every level twofold, so no band's spins are split.", "Coordinates of k are in the reciprocal axes of the conventional cell.", "The remaining notes are on the crystal's structure and ground state.", "The gap in r²SCAN is typically 20 to 30% too narrow, by our tests."], "caution": "The crystal's structure or ground state is in some doubt; see the notes after the results.", "structure": {"cell": {"a": 7.773, "b": 11.944, "c": 6.968, "beta": 100.19}, "sites": [["Rb", "4g", 0, 0.1891, 0], ["Rb", "4h", 0, 0.2524, 0.5], ["Rb", "4i", 0.3668, 0, 0.1458], ["Tl", "4i", 0.1903, 0, 0.6437], ["O", "4i", 0.0919, 0, 0.3245], ["O", "8j", 0.1886, 0.3527, 0.2261]], "relaxed_in": "r²SCAN", "starting_structure": "a guess, made by putting other elements into another crystal's structure, and relaxing or resizing it with learned potentials"}, "values": {"r²SCAN_gap_without_the_coupling_eV": 1.86, "r²SCAN_gap_with_the_coupling_eV": 1.86, "valence_top_at": "zone-boundary point k = (0.5, 0.5, −0.5)", "conduction_bottom_at": "Γ", "valence_spin_splitting_meV": 0, "valence_spin_splitting_coefficient_α_eV_Å": 0, "conduction_spin_splitting_meV": 0, "conduction_spin_splitting_coefficient_α_eV_Å": 0}, "ground_state": {"method": "r²SCAN", "program": "dft", "energy_above_hull_meV_per_atom": 9, "magnetic_order": "none"}, "notes_on_the_results": {"notes": ["Without the coupling, neither edge is a threefold level that lies clear of the other bands, so no split-off energy is given.", "The remaining notes are on the crystal's structure and ground state.", "The crystal lies 9 meV per atom above another structure of this formula, one from the Materials Project in space group P2_1/c."]}, "run_times": {"this_property": ["r²SCAN+SOC single point with band energies (14 atoms, 30 k-points, with a search for the band edges over many further k-points): 8 s on 16 vCPUs (AMD EPYC)."]}}